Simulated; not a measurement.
{"formula": "Ba3RhZn", "space_group": "Pmmn", "property": "optical response and colour of a metal", "method": {"name": "r²SCAN+rVV10", "program": "dft", "known_error": "In our tests on 21 metals, its reflectance near 633 nm missed the measured one by 4 percentage points in the median, but by 19 to 28 in copper, TiN and AuAl₂, and in an earlier test by 38 in VN."}, "notes": ["The spectrum is that of independent particles, without local fields or spin–orbit coupling. The free electrons' damping isn't calculated, but taken as 0.1 eV. The transitions between bands are smeared by 0.1 eV, and their lifetimes, which would smooth peaks and dips, are left out.", "A reflectance is a flat surface's at normal incidence, and the colour is that of its mirror reflection in daylight. They and ε are means over polarisations. The film is free-standing and has that mean ε, and the sunlight is AM1.5G. The sphere is far smaller than the wavelength, and a value for a range is a mean over photon energy.", "Local fields would change ε most for light polarised perpendicular to its layers.", "The lowest plasmon is taken as the first energy at which ε₁ rises through zero with an ε₂ under 2, or under 5 if that zero is sharp. The strongest peak of energy loss can lie far higher."], "values": {"unscreened_plasma_energy_of_free_electrons_eV": 2.08, "least_unscreened_plasma_energy_over_polarisations_eV": 1.71, "polarisation_of_plasmon_and_onset": "along c", "lowest_plasmon_eV": 6.53, "interband_onset_eV": null, "reflectance_percent": {"450 nm": 57, "550 nm": 54, "633 nm": 49, "650 nm": 49}, "permittivity_at_633_nm": {"ε1": 0.26, "ε2": 15}, "interband_ε2": {"0.5 eV": 47, "0.75 eV": 30, "1 eV": 19, "1.25 eV": 21, "1.5 eV": 18, "2 eV": 15, "3 eV": 6.8, "5 eV": 2.9}, "colour_CIELAB": {"L*": 78, "a*": -2, "b*": -3, "C*": 3}, "sunlight_absorbed_by_an_opaque_piece_percent": 47, "daylight_through_a_10_nm_film_percent": 29, "width_of_hyperbolic_range_eV": 0.0, "absorption_of_a_small_sphere_in_water_um2_per_um3": {"400 to 700 nm": 25, "700 to 1350 nm": 7.2}, "mean_interband_ε2_from_800_to_2500_nm": 25}, "structure": {"origin_choice": 2, "cell": {"a": 4.371, "b": 11.296, "c": 7.575}, "sites": [["Ba", "2a", 0.25, 0.25, 0.1714], ["Ba", "4e", 0.25, 0.0687, 0.7381], ["Rh", "2b", 0.25, 0.75, 0.1436], ["Zn", "2b", 0.25, 0.75, 0.4716]], "relaxed_in": "r²SCAN+rVV10", "starting_structure": "a calculated one from the Alexandria database"}, "ground_state": {"method": "r²SCAN+rVV10", "program": "dft", "energy_above_hull_meV_per_atom": 78, "magnetic_order": "none"}, "notes_on_the_results": {"notes": ["The free electrons' plasma energy is 2.08 eV (2.1 along a, 1.7 along b and 2.4 along c). The plasmon is given for light polarised along c, where the crystal conducts best. That polarisation's ε₁ first rises through zero at 0.95 eV, but with an ε₂ of 17 that is too damped to count as a plasmon. The lowest zero that is sharp, or has little loss, is the plasmon at 6.53 eV. By axis, the lowest plasmons are: none under 8 eV (a zero at 0.67 eV is too damped) along a, 8.00 eV (a zero at 0.21 eV is too damped) along b and 6.53 eV (a zero at 0.95 eV is too damped) along c.", "For light polarised along c, the ε₂ of the transitions between bands is already over 1 at 0.3 eV, the lowest energy that is looked at, so no onset is given. A clear window, in which it stays under 1 just above the plasmon, is looked for only where the plasmon lies under 5 eV.", "At 633 nm, by axis, ε is 3.7 + 13i along a, 3.2 + 15i along b and −6.1 + 17i along c. Depending on the polarisation, it reflects 42% along a, 46% along b and 59% along c, a contrast of 17 points.", "The absorption of a small sphere of it in water has no strong, clear peak between 0.5 and 5 eV, but rises to 108 μm² per μm³ by 5 eV. The sphere's plasmon needs ε₁ near −3.5 and a small ε₂.", "From 0.3 eV, the lowest energy that is looked at, to 1.13 eV, ε₁ is negative for one polarisation and positive for another, and that is the widest of several such stretches. But to count as hyperbolic it has to be larger in size than ε₂ in both, and no such range is 0.05 eV wide. Within that stretch it comes nearest at 0.40 eV, where ε is −16 + 56i along a, 16 + 49i along b and −9.6 + 72i along c."]}, "run_times": {"this_property": ["r²SCAN+rVV10 single point with independent-particle optics (10 atoms, 168 k-points, 84-point k-mesh for the optics, 199 bands, k·p interpolation between the k-points): 2.7 min on 4 vCPUs (AMD EPYC)."]}}